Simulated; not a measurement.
{"title": "Hf dissolved in TiSi₂", "series": ["Guests in TiSi₂, on the Si site", "Guests in TiSi₂, on the Ti site", "Hf in silicides, on a metal's site", "Hf in silicides, on a non-metal's site"], "method": "Plane-wave PAW DFT in our DFT code, in a neutral periodic cell of the ideal crystal, of fixed size, at 0 K, with no zero-point energy or spin–orbit coupling. The learned potential PET-OMat-S 1.0 proposed starting structures, and gives none of the values. r²SCAN relaxed them with quicker settings: a 2×2×2 k-mesh, a smearing of 0.2 eV, coarser grids, larger cores for a host's late metals, and plane waves that fade out around 390 eV. r²SCAN's energies are single points at those structures, on a 6×6×5 mesh (interpolated from a coarser one) with that cutoff at 390 eV and a search for lower electronic and magnetic states, and are extrapolated from a smearing of 0.1 eV to none. PBEsol, RPBE and optB86b-vdW gave single points on the coarse mesh, with spin only where r²SCAN has moments and with those structures stretched to each one's own lattice, and take r²SCAN's correction for the mesh.", "definitions": "A solution energy is that of putting one guest atom in the crystal, and is positive where that costs energy. The guest comes from hexagonal close-packed Hf. A removed host atom goes to a reservoir at either of two limits. Each is where the host meets that pure element (hexagonal close-packed Ti; diamond-cubic Si) or, if that comes first, where the other element's vacancies cost nothing. Each method has its own limits, which are named as in r²SCAN. These are outer bounds, which ignore antisites, the host's other compounds and any that the guest would form. A relaxation volume is by how much the defect would swell the crystal at a fixed shape (which the bulk modulus also assumes), from the cell's pressure. The strain energy is roughly what that swelling would take off the solution energy, and hasn't been taken off. A route's highest saddle includes the making of any vacancy, and so is its activation energy in equilibrium, along its easiest direction. Routes and sites that aren't listed aren't compared, and may be lower.", "known_errors": "These solution energies haven't been checked against measurements. In compounds, activation energies were on average 51% off the measured ones, and 9 of 10 were too high. That misses our mark for the values. In tests, a final mesh 1.6 times as dense moved 9 solution energies by 0.03 eV on average (0.9% of their size, and 0.06 eV at most). Cells of twice the size moved 15 solution energies by 0.05 eV on average (1.4% of their size, and 0.19 eV at most). VASP in our DFT code's place moved 9 solution energies by 0.01 eV on average (0.3% of their size, and 0.03 eV at most).", "doubts": ["Some of these results are doubtful; see the notes after them."], "host": {"name": "TiSi₂", "structure": "the C54 phase", "space_group": "Fddd (70)", "r²SCAN lattice constants, Å": [4.779, 8.227, 8.523], "r²SCAN bulk modulus, GPa": 151, "supercell": "96 sites, at least 11.85 Å from their images", "formation energy, eV per atom": {"r²SCAN": -0.53, "PBEsol": -0.67, "RPBE": -0.52, "optB86b-vdW": -0.55}, "r²SCAN mean Bader charges, e": {"Ti": 1.25, "Si": -0.62}, "r²SCAN chemical potentials, in eV from the pure elements'": {"Ti-rich": {"Ti": 0.0, "Si": -0.79}, "Si-rich": {"Ti": -1.59, "Si": 0.0}}}, "sites": {"on the Ti site": {"solution energy, eV": {"against pure Ti": {"r²SCAN": 0.37, "PBEsol": 0.39, "RPBE": 0.35, "optB86b-vdW": 0.35}, "Ti-rich": {"r²SCAN": 0.37, "PBEsol": 0.39, "RPBE": 0.35, "optB86b-vdW": 0.35}, "Si-rich": {"r²SCAN": -1.21, "PBEsol": -1.62, "RPBE": -1.19, "optB86b-vdW": -1.3}}, "agreement": "r²SCAN, PBEsol, RPBE and optB86b-vdW put its value against pure Ti from 0.35 to 0.39 eV, a spread of 11% of r²SCAN's value.", "in r²SCAN": {"guest's nearest atoms' distances, Å": {"Si": [2.61, 2.61, 2.61, 2.61, 2.79, 2.79, 2.79, 2.79, 2.83, 2.83], "Ti": [3.19, 3.19, 3.19, 3.19]}, "guest's Bader charge, e": 1.31, "guest's Bader volume, Å³": 12.8, "guest's moment, μB": 0.0, "relaxation volume, Å³": 6.4, "those distances in the perfect crystal, Å": {"Si": [2.55, 2.55, 2.55, 2.55, 2.74, 2.74, 2.74, 2.74, 2.78, 2.78], "Ti": [3.19, 3.19, 3.19, 3.19]}, "guest's distance from the site, Å": 0.0, "largest move of a host atom, Å": 0.06, "strain energy of the fixed cell, eV": 0.01, "atoms around the guest (x y z from it, Å)": "Si -1.23 0.75 2.18; Si -1.23 -0.75 -2.18; Si 1.23 0.74 -2.18; Si 1.23 -0.75 2.18; Si -2.43 1.36 0.00; Si -2.43 -1.36 0.00; Si 2.43 1.36 0.00; Si 2.43 -1.36 0.00; Si 0.00 2.83 0.00; Si 0.00 -2.83 0.00; Ti 1.19 2.05 2.13; Ti -1.19 2.05 -2.13; Ti -1.19 -2.06 2.13; Ti 1.19 -2.06 -2.13"}}, "on the Si site": {"solution energy, eV": {"against pure Si": {"r²SCAN": 1.33, "PBEsol": 1.57, "RPBE": 1.34, "optB86b-vdW": 1.29}, "Ti-rich": {"r²SCAN": 0.54, "PBEsol": 0.57, "RPBE": 0.56, "optB86b-vdW": 0.46}, "Si-rich": {"r²SCAN": 1.33, "PBEsol": 1.57, "RPBE": 1.34, "optB86b-vdW": 1.29}}, "agreement": "r²SCAN, PBEsol, RPBE and optB86b-vdW put its value against pure Si from 1.29 to 1.57 eV, a spread of 21% of r²SCAN's value.", "in r²SCAN": {"guest's nearest atoms' distances, Å": {"Si": [2.67, 2.67, 2.77, 2.79, 2.79, 3.1, 3.1, 3.14, 3.14], "Ti": [2.68, 2.68, 2.83, 2.83, 2.87]}, "guest's Bader charge, e": 0.98, "guest's Bader volume, Å³": 14.5, "guest's moment, μB": 0.0, "relaxation volume, Å³": 11.6, "those distances in the perfect crystal, Å": {"Si": [2.52, 2.52, 2.67, 2.79, 2.79, 3.19, 3.19, 3.19, 3.19], "Ti": [2.55, 2.55, 2.74, 2.74, 2.78]}, "guest's distance from the site, Å": 0.03, "largest move of a host atom, Å": 0.15, "strain energy of the fixed cell, eV": 0.05, "atoms around the guest (x y z from it, Å)": "Si 1.27 0.70 -2.24; Si -1.27 0.70 2.24; Ti -1.25 -0.73 -2.25; Ti 1.25 -0.73 2.26; Si 0.00 2.77 0.00; Si 2.40 -1.42 0.05; Si -2.40 -1.42 -0.05; Ti 2.46 1.40 -0.02; Ti -2.46 1.40 0.02; Ti 0.00 -2.87 0.00; Si 1.15 -1.98 -2.10; Si -1.15 -1.98 2.10; Si -1.17 2.01 -2.11; Si 1.17 2.01 2.12"}}}, "compared": {"Ti-rich": {"lowest of these sites": {"r²SCAN": "Ti site", "PBEsol": "Ti site", "RPBE": "Ti site", "optB86b-vdW": "Ti site"}, "each route's highest saddle over the guest on its lowest site, eV": {"by Ti vacancies": {"r²SCAN": 8.09, "PBEsol": 8.08, "RPBE": 7.46, "optB86b-vdW": 7.73}}}, "Si-rich": {"lowest of these sites": {"r²SCAN": "Ti site", "PBEsol": "Ti site", "RPBE": "Ti site", "optB86b-vdW": "Ti site"}, "each route's highest saddle over the guest on its lowest site, eV": {"by Ti vacancies": {"r²SCAN": 6.5, "PBEsol": 6.08, "RPBE": 5.91, "optB86b-vdW": 6.08}}}}, "notes_on_the_results": {"doubts": ["The route by Ti vacancies has doubts, which its own record lists."]}, "run_times": ["r²SCAN relaxation of the perfect supercell, in our DFT code (96 atoms): 31 s on 16 vCPUs (AMD EPYC).", "r²SCAN single points at the full cutoff, on the fine mesh with a search for lower electronic states, and on the coarse mesh, in our DFT code, 3 runs (96 atoms): 356 to 1,136 s each on 16 vCPUs (AMD EPYC, Intel Xeon).", "single points in PBEsol, RPBE, optB86b-vdW, in our DFT code, 3 runs (96 atoms): 50 to 86 s each on 8 vCPUs (AMD EPYC, Intel Xeon).", "relaxations of a reference crystal or molecule in each functional, in our DFT code, 8 runs (2 to 8 atoms): 5 to 85 s each on 8 vCPUs (AMD EPYC).", "a search for single sites' forms with the learned potential PET-OMat-S 1.0, which only proposes structures, 2 runs (96 atoms): 80 to 84 s each on 4 vCPUs (Intel Xeon).", "r²SCAN relaxations of one site, in our DFT code, 2 runs (96 atoms): 60 to 64 s each on 8 vCPUs (AMD EPYC, Intel Xeon)."]}